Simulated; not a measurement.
{"formula": "Cu2BeSiTe4", "space_group": "I-42m", "property": "spin–orbit splittings at the band edges", "method": {"name": "r²SCAN with spin–orbit coupling", "program": "dft", "known_error": "In our tests on 11 semiconductors with no atom heavier than tellurium, r²SCAN's split-off energies were typically 5% under the measured ones (in Carrier and Wei, arXiv:cond-mat/0403409), while its gaps are usually too narrow, and its spin splittings have had only one test against measurement (Sakano et al., arXiv:1205.3005)."}, "notes": ["The bands, and so the gap, were made self-consistent with spin–orbit coupling, with no atom moved.", "Coordinates of k are in the reciprocal axes of the conventional cell.", "The remaining notes are on the crystal's structure and ground state.", "The ground state's two gaps alone don't show whether spin–orbit coupling has inverted the bands.", "r²SCAN+rVV10 puts Cu's and Ag's filled d levels too high, so such a compound's gap is typically 0.6 to 1.1 eV too narrow, and can close.", "With spin–orbit coupling a gap in r²SCAN+rVV10 is usually too narrow, unless the bands are inverted, so it needn't be nearer the real one than the gap without."], "caution": "Some of these results are doubtful; see the notes after them.", "values": {"r²SCAN_gap_without_the_coupling_eV": 0.33, "r²SCAN_gap_with_the_coupling_eV": 0.16, "valence_top_at": "Γ", "conduction_bottom_at": "near k = (0.49, 0.49, 0)", "valence_spin_splitting_meV": 0, "valence_spin_splitting_coefficient_α_eV_Å": 0.06, "conduction_spin_splitting_meV": 4, "conduction_spin_splitting_coefficient_α_eV_Å": 0.24}, "structure": {"cell": {"a": 5.785, "c": 11.838}, "sites": [["Cu", "4d", 0, 0.5, 0.25], ["Be", "2a", 0, 0, 0], ["Si", "2b", 0, 0, 0.5], ["Te", "8i", 0.244, 0.244, 0.1245]], "relaxed_in": "r²SCAN+rVV10", "starting_structure": "a calculated one, made by putting other elements into a structure from the Materials Project or the Crystallography Open Database and relaxing it with the learned potential PET-OMat"}, "ground_state": {"method": "r²SCAN+rVV10", "program": "dft", "energy_above_hull_meV_per_atom": 31, "magnetic_order": "none"}, "notes_on_the_results": {"notes": ["In so narrow a gap the coupling may have inverted the bands, which this calculation doesn't check.", "r²SCAN's gap with the coupling, 0.16 eV, is well under HSE06's with spin–orbit coupling, 0.60, which can make the spin splittings many times too large.", "Without the coupling, the valence edge at Γ has three levels within 363 meV. With it, the second pair of levels there lies 163 meV lower than the first, and the third 731 meV lower. The closest fit to one threefold level has a split-off energy of 559 meV. That doesn't count as a value, since levels so far apart may be unrelated, and fit by chance.", "Without the coupling, the conduction edge isn't a threefold level that lies clear of the other bands, so it gets no split-off energy.", "Spins at the valence edge: the band's two branches lie within 1 meV of each other. Near Γ they part by 2αk, with a linear coefficient α of 0.06 eV Å across [0 0 1] and next to nothing along it. The two branches carry next to no spin.", "Spins at the conduction edge: the band's two branches lie 3.9 meV apart. The edge lies 0.008 Å⁻¹ from the zone-boundary point k = (0.5, 0.5, 0), where time reversal makes them meet, and under 1 meV lower than the band there. Near that point they part by 2αk, with a linear coefficient α of 0.24 eV Å along [1 1 0], 0.07 along [1 −1 0], and next to nothing at right angles to both. The spins keep mostly to one axis, along [1 −1 0]. Their component along it makes up 91% of their squared length, with each direction of k weighted by its splitting squared. The points that are equivalent to it, or nearly, have other axes, and over them all the share is 50%."]}, "run_times": {"this_property": ["r²SCAN single point, 2 runs (8 atoms): 9 s (200 k-points) and 10 s (75 k-points) on 4 vCPUs (AMD EPYC).", "r²SCAN single point with band energies, 2 runs (8 atoms, 147 k-points): 11 s (bands at 7 k-points) and 20 s (bands at 71 k-points) on 4 vCPUs (AMD EPYC).", "r²SCAN+SOC single point with band energies (8 atoms, 75 k-points, with a search for the band edges): 1.9 min on 16 vCPUs (Intel Xeon).", "Together these used 34 vCPU-minutes."]}}